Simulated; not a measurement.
{"formula": "Ti3SnN2", "space_group": "P6_3/mmc", "property": "band gap", "method": {"name": "HSE06, without phonons or spin–orbit coupling", "program": "dft", "known_error": "In our tests HSE06 closed several narrow gaps, of up to 0.3 eV, and an optical one of 0.75 eV. A zero can also be false where the real crystal has a lower symmetry."}, "notes": ["The calculation keeps the crystal's symmetry, so it could miss a gap that needs orbitals or charges to order, or atoms to pair."], "values": {"band_gap_eV": 0.0, "band_gap_with_spin_orbit_eV": null}, "structure": {"cell": {"a": 3.064, "c": 18.628}, "sites": [["Ti", "2a", 0, 0, 0], ["Ti", "4f", "1/3", "2/3", 0.1253], ["Sn", "2b", 0, 0, 0.25], ["N", "4f", "1/3", "2/3", 0.5658]], "relaxed_in": "r²SCAN", "starting_structure": "a calculated one, made by putting other elements into a structure from the Materials Project or the Crystallography Open Database and relaxing it with the learned potential PET-OMat"}, "ground_state": {"method": "r²SCAN", "program": "dft", "energy_above_hull_meV_per_atom": 33, "band_gap_eV": 0.0, "band_gap_with_spin_orbit_eV": 0.0, "magnetic_order": "none"}, "notes_on_the_results": {"notes": ["HSE06 with spin–orbit coupling wasn't run, since so plain a metal would have no gap with it either."]}, "run_times": {"this_property": ["HSE06 single point with band energies (12 atoms, 162 k-points, bands at 10 k-points): 3.5 min on 16 vCPUs (Intel Xeon).", "HSE06 single point (12 atoms, 162 k-points): 50 s on 16 vCPUs (Intel Xeon).", "Together these used 70 vCPU-minutes."]}}